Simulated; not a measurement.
{"title": "Selective deposition: the packing of a layer of CF₃COOH [trifluoroacetic acid] on amorphous HfO₂ with 6.7 OH per nm²", "series": [{"series": "Selective deposition: a layer of CF₃COOH [trifluoroacetic acid] on each surface", "what_changes": "the surface"}, {"series": "Selective deposition: a layer of each inhibitor on amorphous HfO₂ with 6.7 OH per nm²", "what_changes": "the inhibitor"}], "layer": "a layer of C₂O₂F₃ from CF₃COOH, held by O–Hf bonds, in place of some of the face's OH", "equation": "CF₃COOH + OH* → C₂O₂F₃* + H₂O", "notation": "A star marks what is bound to the surface.", "method": {"slab": "The slab was cut from a glass that the learned potential PET-MAD-S 1.6 quenched from the melt, and that r²SCAN+rVV10 relaxed to zero stress. Its lower part is held, and carries three split water molecules. That potential placed the water, and annealed the slab, and r²SCAN+rVV10 then chose among several forms. For this record DFT relaxed all but the 49 held atoms of the slab's 105 (Hf₂₈H₁₄O₆₃), in a periodic cell of 11.05 by 10.82 Å at 92° (1.19 nm²) that is 30 Å high.", "dft": "Plane-wave PAW DFT, with a cutoff of 570 eV (around which the plane waves fade out), the Γ point alone, Gaussian smearing of 0.01 eV and a dipole correction. Each gas is one molecule in a box, at the same cutoff. Structures were converged on r²SCAN+rVV10's own forces, nearly always to 0.04 eV/Å, and to 0.1 unless a doubt says otherwise, by our optimiser, in which a learned potential only chooses the next point. Each energy is then a single point with a search for lower electronic states, magnetic ones included. The values in HSE06-D3(BJ), optB88-vdW, rev-vdW-DF2 and ωB97M-V are such single points on r²SCAN+rVV10's structures, and not those methods' own minima or saddles.", "form": "Its form is the product of a first reaction on the clean face: condensation of its O–H with the face's O–H group. Our rule on r²SCAN+rVV10's rates picked it as the likeliest to last, of the forms that were calculated.", "search": "Molecules were added one at a time, from 477 starts in all, which the potential PET-MAD (PET-MAD-S 1.6, learned from r²SCAN without spin), with D3(BJ) added, relaxed and ranked. In that search each took the lowest site that was left, and the earlier ones kept theirs, though DFT may have preferred other sites at each coverage. The best were also annealed from 450 K with a second learned potential. At each listed coverage DFT took a few steps from the best few of each search, and relaxed the lowest. A lower packing may exist."}, "known_errors": ["This method's transition states missed our check against measurements: r²SCAN+rVV10 put 18 of 19, mostly of small molecules on silicon and metals, lower against the gas than experiments do, and was off by 0.38 eV on average (76% of their mean size, or 3.7 decades in a rate at 250 °C), and rev-vdW-DF2 by 0.30 eV (59%). A second check judged r²SCAN+rVV10's mean errors by pass marks that we fixed beforehand. Its measurements are mostly of small molecules, and its desorptions mostly of weakly bound ones, near 200 K. The 55 free-energy barriers to desorption from metals were 22% off, mostly too high, which passes, but is no better than guessing one value for all (rev-vdW-DF2 was 30% off, mostly too low, and misses). Without Au and Ag r²SCAN+rVV10's error is 32%, which would miss. The 31 on bare oxides and graphite were 18% off, which passes (rev-vdW-DF2 was 29% off, and misses). The 20 prefactors of desorption were 1.5 decades off, mostly too high, which only just passes, but is no better than guessing one value for all. The 16 free-energy barriers to a first reaction on metals were 26% off, mostly too low, which misses (rev-vdW-DF2 was 26% off, mostly too low, and misses). The 14 free-energy barriers to a layer's decomposition on metals were 51% off, mostly too high, which misses, and is no better than guessing one value for all (rev-vdW-DF2 was 50% off, and misses). The worst was four times too high, in a perfect layer that left its fragments no free site, and 3 more layers gave no value. The 10 chances that a precursor reacts at a collision were 4.2 decades off, too high in 8, which misses, and is no better than guessing one value for all (rev-vdW-DF2 was 4.0 decades off, too high in 8, and misses). About half of those references are our estimates from the dose that saturates a face, whereas the calculation is for its best site. The 12 chances that H₂ or CH₄ reacts at a collision with a metal were 1.6 decades off, too high in 12, which passes (rev-vdW-DF2 was 1.0 decades off, too high in 10, and passes). The 43 full layers' densities were 27% off, which misses. On metals the outcome was right for 42 of 43 molecules that react on heating, and 18 of 27 that leave whole, which misses. Another 5 of its slowest cases hadn't ended. No rate was checked for a precursor of Mo, Ru or Hf, on a native oxide, or for any precursor on a layer.", "Of 30 random early layers that were searched again, twice as hard and from another seed, 28 (nine on conductors) were compared in r²SCAN+rVV10, as the other two had since been given another form. The full layer's count changed in 10 (36%), by one molecule in seven and by two in three, so its density is rough. At the same coverage the mean energy of adding moved by 0.05 eV on average (4% of its mean size), either way. The first molecule's moved by over 0.1 eV in five, and by 0.69 eV (32%) at most.", "This is one patch of 1.2 nm² of one glass, whose sites differ from each other and from other patches'.", "Every molecule takes one form, that of the first on the clean face, and counts only if it lies about as close to the face as that. Later reactions, such as further bonds to the face or cross-links, are left out, as are the barriers to adding each molecule. The cell holds a whole number of molecules, so the density comes in steps of 0.84 per nm². A real layer has disorder and gaps that so small a cell can't show.", "Energies are electronic ones, extrapolated to no smearing, with no zero-point, thermal or entropy terms and no spin–orbit coupling. They hold for this slab and coverage, and the slab's size wasn't varied for this case.", "These are calculated steps on ideal slabs, and no forecast of whether or where a film grows, even where the methods agree. A rule that we built on such steps called 22 of 50 published cases of selective deposition rightly (44%), where always saying “no selectivity” gets 25."], "coverages": {"about": "An energy of adding is the equation's, for each molecule that was added since the row before, and is negative where that is favourable. Heights are those of each molecule's top atom above the clean face's four highest heavy atoms. The hidden share and the widest opening (a circle's diameter) are of the molecules' van der Waals spheres, seen from straight above. The spacing is the mean distance to the nearest molecule's foot. Charges are Bader's, for each molecule's largest fragment. All but the energies are r²SCAN+rVV10's.", "in_order": [{"molecules": 0, "per_nm2": 0.0, "protons_on_the_face": {"O–H": 8}, "dipole_e_Å": 0.45, "levels_from_the_vacuum_eV": {"highest_filled": -5.68, "lowest_empty": -1.4}}, {"molecules": 1, "per_nm2": 0.8, "energy_of_adding_eV": {"r²SCAN+rVV10": -0.93, "rev-vdW-DF2": -0.79, "optB88-vdW": -0.89, "HSE06-D3(BJ)": -0.88, "ωB97M-V": -0.93}, "bonds_to_the_face": {"O–Hf": {"for_each_molecule": 2.0, "mean_Å": 2.25}}, "heights_Å": [3.2], "spacing_Å": 10.8, "hidden_share": 0.18, "widest_opening_Å": 10.3, "charge_e": -0.8, "protons_on_the_face": {"O–H": 7}, "dipole_e_Å": 0.28, "levels_from_the_vacuum_eV": {"highest_filled": -5.92, "lowest_empty": -2.13}}, {"molecules": 2, "per_nm2": 1.7, "bonds_to_the_face": {"O–Hf": {"for_each_molecule": 1.5, "mean_Å": 2.22}}, "heights_Å": [1.8, 2.9], "spacing_Å": 5.6, "hidden_share": 0.37, "widest_opening_Å": 6.4, "charge_e": -0.82, "protons_on_the_face": {"O–H": 6}, "dipole_e_Å": 0.26, "levels_from_the_vacuum_eV": {"highest_filled": -5.9, "lowest_empty": -2.64}}, {"molecules": 3, "per_nm2": 2.5, "bonds_to_the_face": {"O–Hf": {"for_each_molecule": 1.7, "mean_Å": 2.22}}, "hydrogen_bonds": {"the face's O–H to its O": {"for_each_molecule": 0.3, "mean_Å": 2.19}}, "heights_Å": [1.8, 2.4, 3.0], "spacing_Å": 5.1, "hidden_share": 0.53, "widest_opening_Å": 3.8, "charge_e": -0.81, "protons_on_the_face": {"O–H": 5}, "dipole_e_Å": 0.11, "levels_from_the_vacuum_eV": {"highest_filled": -6.18, "lowest_empty": -2.82}}, {"molecules": 4, "per_nm2": 3.3, "bonds_to_the_face": {"O–Hf": {"for_each_molecule": 2.2, "mean_Å": 2.31}}, "heights_Å": [1.6, 2.2, 3.0, 3.1], "spacing_Å": 4.5, "hidden_share": 0.68, "widest_opening_Å": 3.4, "charge_e": -0.79, "protons_on_the_face": {"O–H": 4}, "dipole_e_Å": -0.13, "levels_from_the_vacuum_eV": {"highest_filled": -6.63, "lowest_empty": -3.26}}, {"molecules": 5, "per_nm2": 4.2, "is": "the full layer", "bonds_to_the_face": {"O–Hf": {"for_each_molecule": 2.4, "mean_Å": 2.32}, "C–Hf": {"for_each_molecule": 0.2, "mean_Å": 2.66}}, "heights_Å": [1.6, 2.4, 2.4, 3.1, 3.1], "spacing_Å": 3.7, "hidden_share": 0.78, "widest_opening_Å": 2.4, "charge_e": -0.78, "protons_on_the_face": {"O–H": 3}, "dipole_e_Å": -0.27, "levels_from_the_vacuum_eV": {"highest_filled": -6.88, "lowest_empty": -3.41}}, {"molecules": 6, "per_nm2": 5.0, "is": "one more than the full layer", "bonds_to_the_face": {"O–Hf": {"for_each_molecule": 2.5, "mean_Å": 2.3}, "C–Hf": {"for_each_molecule": 0.3, "mean_Å": 2.72}}, "heights_Å": [1.6, 2.0, 2.2, 3.2, 3.2, 3.4], "spacing_Å": 3.7, "hidden_share": 0.93, "widest_opening_Å": 1.3, "charge_e": -0.77, "protons_on_the_face": {"O–H": 2}, "dipole_e_Å": -0.43, "levels_from_the_vacuum_eV": {"highest_filled": -7.07, "lowest_empty": -3.46}}]}, "full_layer": {"criterion": "By our own criterion the layer is full once further molecules would each gain over 1.0 eV less than the first, on average. That is, roughly and within bounds of our own, how much more weakly a molecule could bind and still be taken up and stay at 200 °C.", "molecules": 5, "per_nm2": 4.2, "count_by_each_method_among_the_listed_coverages": {"r²SCAN+rVV10": 5, "rev-vdW-DF2": 5, "optB88-vdW": 5, "HSE06-D3(BJ)": 5, "ωB97M-V": 5}}, "values": [{"quantity": "the energy of adding the first molecule", "eV": {"r²SCAN+rVV10": -0.93, "rev-vdW-DF2": -0.79, "optB88-vdW": -0.89, "HSE06-D3(BJ)": -0.88, "ωB97M-V": -0.93}, "agreement": "The slab's 5 methods with dispersion agree on the sign, and span 0.14 eV, or 15% of r²SCAN+rVV10's value."}, {"quantity": "the mean energy of adding a molecule, up to the full layer", "eV": {"r²SCAN+rVV10": -0.69, "rev-vdW-DF2": -0.53, "optB88-vdW": -0.67, "HSE06-D3(BJ)": -0.59, "ωB97M-V": -0.69}, "agreement": "The slab's 5 methods with dispersion agree on the sign, and span 0.16 eV, or 23% of r²SCAN+rVV10's value."}], "structure": {"about": "The full layer as r²SCAN+rVV10 relaxed it, in Å, without the hydrogens on carbon. The vacuum lies along +z.", "cell_in_the_plane": [[11.05, 0.0], [-0.3, 10.82]], "molecules": ["O 7.25 7.16 17.40; C 6.67 6.71 18.41; O 5.59 6.08 18.46; C 7.37 6.91 19.78; F 8.24 7.91 19.75; F 6.48 7.13 20.75; F 8.03 5.77 20.06", "O 8.55 1.84 16.90; C 9.68 2.36 17.04; O 10.72 2.19 16.37; C 9.77 3.42 18.16; F 8.98 3.14 19.19; F 11.02 3.57 18.61; F 9.37 4.62 17.65", "O 3.33 11.49 17.54; C 3.11 10.26 17.62; O 3.10 9.44 16.68; C 2.72 9.71 19.01; F 1.40 9.53 19.04; F 3.31 8.52 19.21; F 3.06 10.53 20.00", "O 2.99 5.49 18.67; C 1.91 6.14 18.64; O 1.45 6.81 17.71; C 1.10 6.12 19.96; F -0.20 6.28 19.73; F 1.28 4.97 20.61; F 1.51 7.11 20.76", "O 8.16 -0.73 17.43; C 7.09 -0.24 17.76; O 6.26 0.20 16.88; C 6.73 -0.12 19.25; F 6.04 -1.22 19.60; F 7.81 -0.04 20.00; F 5.96 0.95 19.48"], "atoms_of_the_face_that_they_are_bonded_to": "Hf 4.38 4.93 17.15; Hf 10.77 1.06 13.99; Hf 2.25 10.02 14.65; Hf 7.54 6.61 15.31; Hf 7.92 0.30 15.29; Hf 4.72 1.76 15.96; Hf 1.81 3.21 15.11; Hf 1.74 6.92 15.51"}, "run_times": ["search for a layer's packing with the learned potential PET-MAD and D3(BJ), 8 runs (112 to 161 atoms): 308 to 430 s each on 32 vCPUs (AMD EPYC, Intel Xeon).", "r²SCAN+rVV10 relaxation, with the learned potential PET-MAD choosing the steps, 3 runs (105 to 125 atoms): 20 to 334 s each on 16 vCPUs (AMD EPYC, Intel Xeon).", "r²SCAN+rVV10 single point, with a search for lower electronic states, 10 runs (105 to 140 atoms): 88 to 400 s each on 16 vCPUs (AMD EPYC, Intel Xeon).", "anneals by molecular dynamics, and relaxations with a learned potential, and not DFT, 7 runs (110 to 140 atoms): 102 to 164 s each on one shared H100.", "r²SCAN+rVV10 start of a relaxation, with the learned potential PET-MAD choosing the steps, 35 runs (110 to 140 atoms): 46 to 600 s each on 16 vCPUs (AMD EPYC, Intel Xeon).", "r²SCAN+rVV10 relaxation of a molecule in the DFT code, with the learned potential PET-MAD choosing the steps, 2 runs (3 to 8 atoms): 17 to 36 s each on 8 vCPUs (AMD EPYC, Intel Xeon).", "r²SCAN+rVV10 single point of a molecule in the DFT code, with a search for lower electronic states, 2 runs (3 to 8 atoms): 22 to 43 s each on 8 vCPUs (AMD EPYC, Intel Xeon).", "search for a layer's weakest molecule with the learned potential PET-MAD and D3(BJ) (140 atoms): 97 s on 16 vCPUs (Intel Xeon).", "rev-vdW-DF2 single point, with a search for lower electronic states, 8 runs (105 to 135 atoms): 64 to 393 s each on 16 vCPUs (AMD EPYC, Intel Xeon).", "optB88-vdW single point, with a search for lower electronic states, 8 runs (105 to 135 atoms): 50 to 305 s each on 16 vCPUs (AMD EPYC, Intel Xeon).", "HSE06-D3(BJ) single point, with a search for lower electronic states, 8 runs (105 to 135 atoms): 22 to 29 s each on one H100.", "ωB97M-V single point, with a search for lower electronic states, 8 runs (105 to 135 atoms): 43 to 65 s each on one H100.", "rev-vdW-DF2 single point of a molecule in the DFT code, with a search for lower electronic states, 2 runs (3 to 8 atoms): 44 to 58 s each on 8 vCPUs (Intel Xeon).", "optB88-vdW single point of a molecule in the DFT code, with a search for lower electronic states, 2 runs (3 to 8 atoms): 43 to 57 s each on 8 vCPUs (Intel Xeon).", "HSE06-D3(BJ) single point of a molecule in the DFT code, with a search for lower electronic states, 2 runs (3 to 8 atoms): 32 to 56 s each on 8 vCPUs (AMD EPYC, Intel Xeon).", "ωB97M-V single point of a molecule in the DFT code, with a search for lower electronic states, 2 runs (3 to 8 atoms): 71 to 124 s each on 8 vCPUs (AMD EPYC, Intel Xeon)."]}